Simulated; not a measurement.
{"formula": "Ba4CoNbO8", "space_group": "Cmmm", "property": "relaxed structure and formation energy", "method": {"name": "r²SCAN+U (U = 2.3 eV on Co)", "program": "dft", "known_error": "On oxides and halides with a U in our tests, it missed measured formation enthalpies by 0.03 eV per atom and volumes by 1% on average. Its competing phases and elements may have used any of our builds. Put on one zero, their energies agreed within 0.13 meV per atom in nine of ten, but about one magnetic run in fifty ended in another state."}, "notes": ["A learned potential took the relaxation's first steps, and DFT finished it. No distortion of lower symmetry was looked for, except any that an order of spins or orbitals brings, so the crystal may be unstable against one.", "The hull is built from a list of measured and predicted phases of these elements, in the same method. Most of those were relaxed by a learned potential and then loosely by DFT, which in a few left the potential's cell as it was.", "The energies of the metals with a U, and of O₂, F₂ and Cl₂, each have a shift that is fitted to measured formation enthalpies.", "A label such as Ba1 counts that element's sites, in the structure's order.", "The formation energy is relative to bcc Ba, Co's fitted energy, bcc Nb and O₂'s fitted energy.", "Our list of phases has no other structure of this formula, so none was compared.", "Its gap is called direct or indirect in the zone of the magnetic cell, which is twice as large as the crystal's primitive cell and folds its bands.", "In our tests on oxides, the gap in r²SCAN with a U missed measured ones by 0.5 eV on average, and was about as often too wide as too narrow.", "r²SCAN+U can choose the wrong magnetic order, or give one to a crystal that really has none."], "caution": "Some of these results are doubtful; see the notes after them.", "structure": {"cell": {"a": 5.811, "b": 13.151, "c": 5.798}, "sites": [["Ba", "4i", 0, 0.3558, 0], ["Ba", "4j", 0, 0.1421, 0.5], ["Co", "2a", 0, 0, 0], ["Nb", "2c", 0.5, 0, 0.5], ["O", "4i", 0, 0.1466, 0], ["O", "4j", 0, 0.346, 0.5], ["O", "8o", 0.2589, 0, 0.2577]], "relaxed_in": "r²SCAN+U (U = 2.3 eV on Co)", "before_relaxation": {"source": "a calculated one, made by putting other elements into a structure from the Materials Project or the Crystallography Open Database and relaxing it with the learned potential PET-OMat", "space_group": "Cmmm", "cell": {"a": 5.876, "b": 13.357, "c": 5.847}, "sites": [["Ba", "4i", 0, 0.356, 0], ["Ba", "4j", 0, 0.1423, 0.5], ["Co", "2a", 0, 0, 0], ["Nb", "2c", 0.5, 0, 0.5], ["O", "4i", 0, 0.1471, 0], ["O", "4j", 0, 0.3456, 0.5], ["O", "8o", 0.2578, 0, 0.2563]]}}, "values": {"formation_energy_eV_per_atom": -2.84, "energy_above_hull_meV_per_atom": 0, "band_gap_eV": 1.77, "gap_is_direct": false, "least_direct_gap_eV": 1.84, "density_g_per_cm3": 6.21, "volume_Å3_per_atom": 15.82, "magnetic_order": "antiferromagnetic", "kind_of_order_is_decided_in_this_method": false, "net_moment_μB_per_formula_unit": 0.0, "dimensions_of_bonding": 3, "is_polar": false, "nearest_neighbours_Å": {"Co–O": 1.93, "Nb–O": 1.98, "Ba–O": 2.68}, "neighbours": {"Ba1 and Ba2": "9 O at 2.68 to 2.91 Å", "Co": "6 O (2 at 1.93 and 4 at 2.12 Å) [CoO₆ octahedron]", "Nb": "6 O (4 at 1.98 and 2 at 2.02 Å) [NbO₆ octahedron]", "O1": "1 Co at 1.93 Å and 5 Ba (1 at 2.75, 2 at 2.90 and 2 at 2.91 Å)", "O2": "1 Nb at 2.02 Å and 5 Ba (1 at 2.68, 2 at 2.90 and 2 at 2.91 Å)", "O3": "1 Nb at 1.98 Å, 1 Co at 2.12 Å (Nb–O–Co 180°) and 4 Ba (2 at 2.78 and 2 at 2.79 Å)"}, "shortest_distances_of_other_pairs_Å": {"Ba–Co": 3.45, "Ba–Nb": 3.45, "Ba–Ba": 3.74}, "lowest_mixture_of_other_formulas": [{"formula": "Ba3CoO5", "space_group": "I4/mcm", "share_of_atoms": 0.321, "formation_energy_eV_per_atom": -2.399, "structure_is_from": "the Materials Project"}, {"formula": "Ba3CoNb2O9", "space_group": "P-3m1", "share_of_atoms": 0.321, "formation_energy_eV_per_atom": -3.058, "structure_is_from": "the Materials Project"}, {"formula": "Ba6Nb2O11", "space_group": "P1", "share_of_atoms": 0.271, "formation_energy_eV_per_atom": -3.167, "structure_is_by_analogy": true}, {"formula": "Ba2CoO3", "space_group": "C2/c", "share_of_atoms": 0.086, "formation_energy_eV_per_atom": -2.372, "structure_is_by_analogy": true}], "energy_above_that_mixture_meV_per_atom": -23}, "notes_on_the_results": {"notes": ["Through its 9 O, Ba1 shares faces with 5 Ba, 2 Co and 2 Nb, edges with 4 Ba, and corners with 8 Ba and 1 Co. Through its 9 O, Ba2 shares faces with 5 Ba, 2 Co and 2 Nb, edges with 4 Ba, and corners with 8 Ba and 1 Nb. Through its 6 O, Co shares faces with 8 Ba, and corners with 2 Ba and 4 Nb. Through its 6 O, Nb shares faces with 8 Ba, and corners with 2 Ba and 4 Co.", "The relaxed crystal is itself among the listed phases, one built by analogy with a form of Sr₄CoNbO₈.", "Occupations of the d shells' natural orbitals, out of 1 for each spin, with U = 2.3 eV on Co: Co, majority 1.00 × 3, 0.99 × 2 and minority 0.99, 0.41, 0.18 × 2, 0.17.", "The electrons with a U may settle in several states, and this is the lowest that a search found in this cell."]}, "run_times": {"relaxation_and_ground_state": ["r²SCAN+U single point, 16 runs: from 8 s (14 atoms, 36 k-points, light settings) to 26 s (28 atoms, 16 k-points, spin-polarised, light settings) on 4 vCPUs (AMD EPYC), summing to 4.9 min.", "r²SCAN+U single point, 4 runs (spin-polarised): from 14 s (28 atoms, 24 k-points, light settings) to 29 s (28 atoms, 108 k-points) on 16 vCPUs (AMD EPYC), summing to 72 s.", "r²SCAN+U search for the lowest filling of the orbitals, 3 runs (spin-polarised, light settings): from 15 s (28 atoms, 12 k-points) to 36 s (14 atoms, 3×3×3 k-mesh) on 4 vCPUs (AMD EPYC), summing to 75 s.", "r²SCAN+U relaxation, 2 runs (14 atoms, spin-polarised, 5 steps): 14 s (48 k-points) and 16 s (96 k-points) on 16 vCPUs (AMD EPYC).", "r²SCAN+U relaxation (14 atoms, 48 k-points, 6 steps): 21 s on 4 vCPUs (AMD EPYC).", "r²SCAN+U single point with band energies, 3 runs (28 atoms, 108 k-points, spin-polarised): from 32 s (bands at 7 k-points) to 49 s (bands at 50 k-points) on 16 vCPUs (AMD EPYC), summing to 2.0 min.", "Together these used 85 vCPU-minutes."]}}